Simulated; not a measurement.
{"formula": "YbRh2Si2", "space_group": "I4/mmm", "property": "band gap", "method": {"name": "HSE06, without phonons or spin–orbit coupling", "program": "dft", "known_error": "In our tests HSE06 closed several narrow gaps, of up to 0.3 eV, and an optical one of 0.75 eV. A zero can also be false where the real crystal has a lower symmetry."}, "notes": ["The remaining notes are on the crystal's structure and ground state.", "r²SCAN binds trivalent Yb too weakly, by about 0.6 eV for each Yb atom beyond its usual error, and divalent YbCl₂ by 0.4, in our tests against measurement. It also puts Yb's filled 4f levels too high, which narrows the gap of a compound of divalent Yb or closes it."], "caution": "Some of these results are doubtful; see the notes after them.", "values": {"band_gap_eV": 0.0}, "measured": ["Measured: band gap 0 eV (a metal, no gap)."], "structure": {"cell": {"a": 4.042, "c": 9.938}, "sites": [["Yb", "2a", 0, 0, 0], ["Rh", "4d", 0, 0.5, 0.25], ["Si", "4e", 0, 0, 0.376]], "relaxed_in": "r²SCAN", "starting_structure": "a calculated one from the Materials Project"}, "ground_state": {"method": "r²SCAN", "program": "dft", "energy_above_hull_meV_per_atom": 0, "band_gap_eV": 0.0, "band_gap_with_spin_orbit_eV": 0.0, "magnetic_order": "ferromagnetic", "kind_of_order_is_decided_in_this_method": false}, "notes_on_the_results": {"notes": ["Neither spin has a gap at the Fermi level in HSE06.", "The moments change markedly in HSE06: one on Yb is 0.00 μB, against 0.25 μB in r²SCAN.", "The remaining notes are on the crystal's structure and ground state.", "The magnetic order is undecided, since the lowest states are too close to rank with confidence. DFT often gives a metal weak moments that the real one lacks, so this one's may not be real.", "Spin–orbit coupling takes the ground state's density of states at the Fermi level from 0.69 to 1.10 per eV per atom. So large a change may come from a sharp peak, and is then unreliable.", "Spin–orbit coupling takes the ground state's largest spin moment from 0.27 to 0.13 μB."]}, "run_times": {"this_property": ["HSE06 single point with band energies (5 atoms, 243 k-points, bands at 10 k-points, spin-polarised): 2.9 min on 16 vCPUs (AMD EPYC)."]}}